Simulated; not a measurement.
{"formula": "Sm2Ti2O5S2", "space_group": "I4/mmm", "property": "the gap in a hybrid made for molecules, with unscreened exchange at long range", "method": {"name": "a long-range corrected hybrid, starting from the crystal as relaxed in r²SCAN", "program": "dft", "settings": {"hybrid": "CAM-B3LYP"}, "run_in": "CAM-B3LYP", "as_run": ["The DFT code calculated the crystal as relaxed in r²SCAN, with no atom moved, in CAM-B3LYP, which has 19% exact exchange at short range and 65% at long range, with parameters fitted to molecules."], "in_general": "CAM-B3LYP (Yanai et al., 2004) and LC-ωPBE (Vydrov and Scuseria, 2006) lack a crystal's screening. Spin–orbit coupling and zero-point motion are left out. Allowing for those, in our tests CAM-B3LYP's gaps were 1 to 3 eV too wide in semiconductors and main-group oxides, and LC-ωPBE's 4 to 5, reaching 5 and 7 with partly filled d shells. CAM-B3LYP was within about 1 eV in alkali halides and alkaline-earth fluorides. The DFT code gives the levels and the moments. Our own scripts find the band edges, taking levels between the k-mesh's points from a like hybrid of shorter range.", "caveats": ["The 4f electrons of Sm are held in the core, so these bands lack their levels, some of which may really lie inside a gap.", "Our PAW files hold the 4f electrons of Sm in the core, as those of a trivalent ion, so its 4f moments and levels are left out unless a method treats that shell by name."]}, "notes": ["The DFT code calculated the crystal as relaxed in r²SCAN, with no atom moved, in CAM-B3LYP, which has 19% exact exchange at short range and 65% at long range, with parameters fitted to molecules.", "The 4f electrons of Sm are held in the core, so these bands lack their levels, some of which may really lie inside a gap."], "structure": {"cell": {"a": 3.816, "c": 23.136}, "sites": [["Sm", "4e", 0, 0, 0.3344], ["Ti", "4e", 0, 0, 0.0776], ["O", "2a", 0, 0, 0], ["O", "8g", 0, 0.5, 0.0972], ["S", "4e", 0, 0, 0.2038]], "relaxed_in": "r²SCAN", "starting_structure": "a measured one from the Crystallography Open Database"}, "values": {"band_gap_by_CAM-B3LYP_in_eV": 4.73}, "notes_on_the_results": {"notes": ["Band gap (CAM-B3LYP): 4.73 eV, direct, at Γ. r²SCAN's own gap is 1.15 eV, and direct."]}, "run_times": {"this_calculation": ["CAM-B3LYP single point (11 atoms, 147 k-points): 55 s on 16 vCPUs (AMD EPYC).", "The DFT code, double-range-separated hybrid single point with band energies (11 atoms, 147 k-points, bands at 1 k-point): 46 s on 16 vCPUs (AMD EPYC).", "Together these used 27 vCPU-minutes."]}}